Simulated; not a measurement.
{"formula": "La5Y3O12", "space_group": "I2_12_12_1", "property": "Pockels effect", "method": {"name": "r²SCAN perturbation theory for χ⁽²⁾, the Raman tensors, the Born charges and the vibrations at Γ, in a clamped cell at 0 K and at low optical frequency", "program": "The DFT code, with our own scripts for combining those by Veithen, Gonze and Ghosez's formula", "known_error": "In our tests on ten bulk crystals with gaps over 1.5 eV in r²SCAN, a main entry was typically 16% from the measured one and 0.6 to 1.3 times it, but three or four times off against films of AlN and GaN, and other entries were rougher."}, "notes": ["r is in Voigt's notation, with x, y and z along a, b and c. Symmetry gives the entries that aren't listed, and all change sign in the inverted crystal.", "Each largest value is over all polarisations of the light and directions of the field. The field's sense, which isn't given, is the one that makes r positive, and its parts' signs follow that.", "A field E changes the refractive index n by −n³rE/2.", "A direction in square brackets is a lattice vector's.", "The remaining notes are on the crystal's structure and ground state.", "The gap in r²SCAN is typically 20 to 30% too narrow, by our tests."], "values": {"largest_r_pm_per_V": 0.45, "largest_n3r_pm_per_V": 3.47, "largest_n3r_over_the_permittivity_along_the_field_pm_per_V": 0.22, "of_the_largest_r": {"light_polarised": "along [011]", "field": "along a", "electrons_part_pm_per_V": 0.13, "ions_part_pm_per_V": 0.31, "clamped_permittivity_along_the_field": 15.9, "vibrations_that_give_most": [{"frequency_cm-1": 287, "part_pm_per_V": 0.42, "kinetic_energy": "95% on O"}, {"frequency_cm-1": 237, "part_pm_per_V": 0.28, "kinetic_energy": "69% on O, 19% on Y and 12% on La"}, {"frequency_cm-1": 300, "part_pm_per_V": 0.23, "kinetic_energy": "92% on O"}]}, "r_pm_per_V": {"r41": 0.45, "r52": 0.34, "r63": 0.24}, "electrons_parts_pm_per_V": {"r41": 0.13, "r52": 0.13, "r63": 0.13}, "ions_parts_pm_per_V": {"r41": 0.31, "r52": 0.21, "r63": 0.1}, "refractive_indices_for_light_polarised": {"along a": 1.985, "along b": 1.98, "along c": 1.984}}, "structure": {"cell": {"a": 11.066, "b": 11.075, "c": 11.144}, "sites": [["La", "4a", 0.2182, 0, 0.25], ["La", "4a", 0.7222, 0, 0.25], ["La", "4b", 0.25, 0.7813, 0], ["La", "4c", 0, 0.25, 0.2144], ["La", "4c", 0, 0.25, 0.7217], ["Y", "4b", 0.25, 0.2848, 0], ["Y", "8d", 0.0003, 0.0039, 0.9976], ["O", "8d", 0.0932, 0.1317, 0.3735], ["O", "8d", 0.1038, 0.3591, 0.8761], ["O", "8d", 0.126, 0.0945, 0.6355], ["O", "8d", 0.1281, 0.4026, 0.1291], ["O", "8d", 0.1346, 0.3746, 0.5964], ["O", "8d", 0.14, 0.1333, 0.0901]], "relaxed_in": "r²SCAN", "starting_structure": "a guess, made by putting other elements into another crystal's structure, and relaxing or resizing it with learned potentials"}, "ground_state": {"method": "r²SCAN", "program": "dft", "energy_above_hull_meV_per_atom": 28, "magnetic_order": "none"}, "notes_on_the_results": {"notes": ["The electrons' response keeps r²SCAN's own gap, which is about 3.6 eV on its k-mesh, though a mesh can miss the band edges. The cell is clamped, as above its acoustic resonances, so the part that a piezoelectric strain adds is left out.", "The product n³r is largest for about the same light and field as r.", "The ratio of n³r to the clamped permittivity along the field is largest for about the same light and field as r."]}, "run_times": {"this_property": ["r²SCAN DFPT Raman tensors and χ⁽²⁾ with their ground state (40 atoms, 2×2×2 k-mesh, further k-points of its own for the field's response): 3.2 min on 16 vCPUs (Intel Xeon).", "r²SCAN DFPT Γ-point phonons, permittivity and Born charges with their ground state (40 atoms, 16 k-points, further k-points of its own for the field's response): 2.8 min on 16 vCPUs (AMD EPYC).", "Together these used 97 vCPU-minutes."]}}